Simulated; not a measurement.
{"material": "amorphous SiO₂/largely crystalline HfO₂ with an oxide layer of 50% Ga and 50% Po", "family": "dipole layers between amorphous silica and largely crystalline hafnia", "design": {"dopant": "Ga", "codopant": "Po", "share": 50}, "added_cations_1e14_per_cm2": {"Ga": 3.63, "Po": 3.63}, "method": "Learned potentials made this structure. NEP89 quenched the two films, and PET-MAD relaxed them, and then, with every mass set to 25 u, melted the middle of the stack at 5000 K, held it at 3200 K for 4.5 ps, cooled it to 1400 K in 9 ps and then to 100 K, and relaxed it. r²SCAN at 500 eV (PAW, Γ point, dipole correction) then relaxed it for up to 12 steps, towards 0.12 eV/Å. Atoms tagged 0 stayed where the potentials put them, and those tagged 2 moved as one body. The undoped stacks' and crystalline oxides' values were calculated beforehand in the DFT code, with the same PAW files. A threshold shift is the vacuum step of a blank, which is the same stack with a layer of HfO₂, less this stack's.", "check_against_measurements": "This method missed its check: for six elements, differences between mean shifts were 0.32 V off, where 0.25 was allowed and predicting no change gives 0.44. That supports a large change's direction, and not its size. The other quantities are unchecked. No measured shift was compared for Ga. No measured shift was compared for Po.", "limits": "There is no silicon channel, gate metal or fixed charge, and the layer was put at the interface by hand. The potentials have no explicit long-range electrostatics. PET-MAD's energies favour large dipoles more than r²SCAN's do, so it probably exaggerates differences between layers. The slab's free faces can set its gap. The melt's height is fixed by an assumed volume for each oxide, which the added thickness mostly repeats.", "note": "This is one small glass. Its step scatters from glass to glass by 0.6 to 1.2 V, depending on the layer, so only the mean of many is a prediction. A state's shares are as the DFT code divides it among the atoms, and another division would give other shares.", "zero_of_the_shifts": "The blank only adds HfO₂ to HfO₂, which should shift nothing, yet its vacuum step lies 0.26 ± 0.05 V from that of the stack with no layer, for an unknown cause. So the zero of these shifts is unsure by about that much, and those from the blank were mostly more negative than the measured ones.", "threshold_shift_of_all_cells_V": {"mean": -0.516, "standard_error": 0.066, "cells": 127, "mean_from_the_stack_with_no_layer": -0.252}, "r2SCAN": {"vacuum_step_hafnia_less_silica_eV": -0.971, "slab_gap_eV": 3.196, "highest_filled_state_shares": {"O": 0.94, "Si": 0.0, "Hf": 0.05, "Ga": 0.0, "Po": 0.01}, "lowest_empty_state_shares": {"O": 0.47, "Si": 0.01, "Hf": 0.03, "Ga": 0.02, "Po": 0.47}, "threshold_shift_V": -0.027, "largest_force_left_eV_per_angstrom": 0.112, "dopants": {"Ga": {"effective_coordination_number": 4.18, "oxygen_bond_angstrom": 1.88, "share_of_its_oxygens_on_Si": 0.12, "share_of_its_oxygens_on_Hf": 0.75}, "Po": {"effective_coordination_number": 3.99, "oxygen_bond_angstrom": 2.128, "share_of_its_oxygens_on_Si": 0.23, "share_of_its_oxygens_on_Hf": 0.54}}, "Si_O_Si_bridges": 45, "oxygens_on_one_Si": 6, "O_O_bonds": 0}, "structure_from_the_learned_potentials": {"cell_angstrom": [10.5, 10.5, 29.0], "elements": "O O Si Si Si Si O Si O O O Si O O O O O O O O Si Si Si Si O O O O O O O Si O O O O O O Si O Si O O O Si Si Si Si O O Si Si Si O O O Si O O O O O O Si Si Si O O O O O O Hf O O O Hf O Hf O O Hf Hf O Hf O O O O Hf O Hf Hf O O O O O O O O O O O O O O O O Hf O O Hf Hf O Hf O O O O Hf Hf Hf O Hf Hf Hf Hf O O O O O O Hf O O O O Hf Hf O O Hf Ga O O O O O O Ga Ga O Po O Po Po Po O O O O O Ga O", "tags": "0100001111100111010100100100001000100110110110111110111110110001001100001121112222212221222111221122212121111112122221121212122112112221121121211111111111111111111111", "positions_angstrom": [[1.488, 1.186, 6.956], [4.11, 1.626, 9.815], [5.208, 3.607, 6.3], [2.001, 6.512, 8.521], [0.108, 1.765, 7.651], [2.524, 10.424, 6.73], [0.541, 3.739, 11.187], [0.052, 10.076, 11.602], [2.441, 2.097, 11.475], [3.105, 10.438, 12.841], [7.82, 0.469, 12.966], [10.142, 4.735, 7.951], [2.964, 9.984, 8.249], [9.36, 9.425, 10.708], [4.11, 9.633, 10.442], [5.698, 8.485, 13.317], [0.076, 7.246, 5.157], [7.709, 6.85, 13.088], [6.92, 10.474, 6.169], [0.507, 0.842, 17.824], [5.449, 0.636, 6.503], [6.545, 5.991, 6.442], [4.388, 5.152, 11.46], [3.738, 6.014, 6.165], [5.057, 3.62, 7.917], [6.701, 4.203, 10.08], [7.717, 6.801, 5.686], [5.443, 2.107, 5.824], [2.614, 6.814, 5.333], [1.752, 9.341, 5.799], [2.207, 7.112, 9.969], [5.653, 4.68, 8.98], [9.348, 0.839, 7.142], [1.266, 7.563, 7.525], [7.052, 8.139, 10.836], [9.539, 5.99, 7.13], [3.376, 6.123, 7.75], [2.697, 8.02, 12.263], [8.217, 3.898, 10.502], [9.103, 8.836, 6.272], [2.916, 9.488, 11.558], [0.543, 1.873, 9.255], [10.342, 3.314, 7.17], [10.466, 1.214, 11.663], [7.032, 1.177, 11.706], [9.23, 7.217, 6.086], [4.099, 2.122, 11.359], [6.442, 7.501, 12.258], [4.418, 5.24, 9.845], [9.115, 4.26, 9.18], [0.946, 2.216, 10.829], [4.172, 0.146, 9.128], [2.02, 6.749, 11.533], [7.973, 2.438, 11.206], [8.804, 4.795, 11.743], [0.485, 6.347, 11.828], [10.397, 4.858, 12.161], [7.96, 9.428, 8.366], [1.462, 9.761, 10.841], [7.037, 0.188, 10.43], [6.523, 4.466, 5.874], [3.907, 4.44, 5.737], [3.986, 0.092, 5.983], [7.861, 9.36, 10.044], [1.427, 7.761, 5.908], [8.323, 10.082, 6.94], [2.909, 5.499, 12.0], [1.628, 3.81, 16.485], [5.176, 6.732, 5.975], [1.083, 5.178, 8.561], [6.45, 5.825, 8.093], [5.37, 0.556, 8.122], [7.379, 1.512, 19.723], [5.871, 3.662, 17.065], [7.553, 4.342, 22.021], [8.255, 8.248, 17.349], [5.608, 2.752, 15.476], [5.798, 5.785, 20.222], [7.554, 8.123, 23.4], [0.558, 6.876, 21.818], [4.053, 4.348, 22.03], [5.804, 5.458, 22.304], [4.052, 8.126, 23.406], [4.396, 0.293, 18.046], [5.804, 0.214, 22.312], [0.554, 4.347, 22.03], [9.303, 1.577, 23.793], [5.692, 2.809, 19.605], [2.302, 1.582, 23.8], [4.053, 2.878, 23.424], [5.804, 1.579, 23.79], [0.407, 5.354, 15.583], [7.567, 7.058, 19.656], [0.584, 5.843, 18.033], [2.304, 9.274, 23.837], [2.303, 4.026, 23.843], [5.446, 1.406, 12.063], [6.642, 6.621, 15.593], [9.3, 4.022, 23.842], [0.556, 9.601, 22.02], [4.046, 1.628, 21.837], [7.441, 0.094, 18.264], [2.302, 6.831, 23.784], [9.405, 0.542, 20.031], [7.552, 1.624, 21.835], [3.805, 1.954, 15.602], [9.382, 6.741, 15.224], [8.424, 2.902, 18.911], [5.863, 9.169, 16.129], [9.28, 4.552, 18.402], [2.688, 9.327, 15.466], [4.042, 6.877, 21.82], [2.111, 1.87, 16.528], [0.555, 8.124, 23.405], [5.806, 9.27, 23.832], [2.304, 0.22, 22.318], [7.554, 9.597, 22.014], [5.763, 0.313, 20.285], [1.087, 1.164, 14.992], [4.052, 9.601, 22.02], [0.58, 7.231, 19.64], [0.553, 2.877, 23.425], [4.126, 1.387, 19.634], [9.305, 6.827, 23.772], [0.67, 1.606, 19.658], [9.304, 5.458, 22.304], [2.303, 5.464, 22.309], [4.05, 7.024, 19.52], [2.391, 8.06, 19.757], [5.807, 4.024, 23.843], [0.471, 3.532, 19.267], [1.801, 6.723, 15.673], [5.802, 6.83, 23.771], [0.555, 1.629, 21.837], [7.553, 2.875, 23.421], [4.536, 3.603, 11.815], [9.344, 5.8, 20.145], [9.302, 9.267, 23.83], [3.745, 7.818, 17.386], [9.427, 9.805, 18.118], [9.305, 0.214, 22.313], [9.253, 8.339, 19.658], [7.552, 6.87, 21.816], [2.147, 4.501, 18.47], [5.803, 4.479, 18.7], [7.457, 5.528, 18.378], [2.2, 5.597, 20.181], [5.476, 6.217, 11.97], [5.838, 8.148, 19.152], [0.171, 9.678, 13.19], [5.841, 4.278, 14.232], [1.975, 8.149, 16.816], [1.777, 10.229, 14.081], [2.302, 0.582, 20.24], [8.0, 8.319, 15.35], [7.396, 1.896, 15.296], [4.487, 7.948, 15.261], [9.108, 1.23, 14.463], [7.666, 5.226, 14.453], [2.739, 2.529, 18.542], [0.088, 4.582, 13.738], [9.171, 10.258, 15.89], [0.581, 8.56, 17.894], [4.044, 5.277, 18.402], [5.804, 9.64, 17.999], [9.337, 4.363, 16.426]]}, "structure_after_r2SCAN": {"cell_angstrom": [10.5, 10.5, 29.0], "elements": "O O Si Si Si Si O Si O O O Si O O O O O O O O Si Si Si Si O O O O O O O Si O O O O O O Si O Si O O O Si Si Si Si O O Si Si Si O O O Si O O O O O O Si Si Si O O O O O O Hf O O O Hf O Hf O O Hf Hf O Hf O O O O Hf O Hf Hf O O O O O O O O O O O O O O O O Hf O O Hf Hf O Hf O O O O Hf Hf Hf O Hf Hf Hf Hf O O O O O O Hf O O O O Hf Hf O O Hf Ga O O O O O O Ga Ga O Po O Po Po Po O O O O O Ga O", "tags": "0100001111100111010100100100001000100110110110111110111110110001001100001121112222212221222111221122212121111112122221121212122112112221121121211111111111111111111111", "positions_angstrom": [[1.488, 1.186, 6.956], [4.059, 1.522, 9.959], [5.208, 3.607, 6.3], [2.001, 6.512, 8.521], [0.108, 1.765, 7.651], [2.524, 10.424, 6.73], [0.347, 3.859, 11.125], [0.134, 10.155, 11.478], [2.343, 2.387, 11.401], [3.263, 10.84, 12.42], [7.921, 0.526, 12.913], [10.142, 4.735, 7.951], [2.964, 9.984, 8.249], [9.413, 9.473, 10.662], [4.223, 9.51, 10.32], [5.546, 8.653, 13.014], [0.076, 7.246, 5.157], [7.671, 7.15, 12.965], [6.92, 10.474, 6.169], [0.52, 1.409, 17.364], [5.449, 0.636, 6.503], [6.545, 5.991, 6.442], [4.414, 5.122, 11.494], [3.738, 6.014, 6.165], [5.057, 3.62, 7.917], [6.685, 4.126, 10.054], [7.717, 6.801, 5.686], [5.443, 2.107, 5.824], [2.614, 6.814, 5.333], [1.752, 9.341, 5.799], [2.304, 7.143, 9.946], [5.653, 4.68, 8.98], [9.348, 0.839, 7.142], [1.266, 7.563, 7.525], [7.024, 8.281, 10.692], [9.539, 5.99, 7.13], [3.376, 6.123, 7.75], [2.725, 8.226, 12.221], [8.216, 4.003, 10.491], [9.103, 8.836, 6.272], [2.993, 9.589, 11.368], [0.507, 1.93, 9.237], [10.342, 3.314, 7.17], [10.461, 1.288, 11.598], [7.101, 1.299, 11.694], [9.23, 7.217, 6.086], [3.997, 2.022, 11.52], [6.384, 7.631, 12.068], [4.381, 5.115, 9.87], [9.082, 4.279, 9.138], [0.876, 2.371, 10.777], [4.172, 0.146, 9.128], [2.112, 6.88, 11.526], [8.068, 2.614, 11.37], [8.73, 5.106, 11.586], [0.549, 6.516, 11.727], [10.314, 5.089, 12.027], [7.96, 9.428, 8.366], [1.536, 9.887, 10.67], [7.189, 0.379, 10.37], [6.523, 4.466, 5.874], [3.907, 4.44, 5.737], [3.986, 0.092, 5.983], [7.902, 9.474, 10.007], [1.427, 7.761, 5.908], [8.323, 10.082, 6.94], [2.99, 5.658, 12.077], [1.666, 4.327, 16.028], [5.176, 6.732, 5.975], [1.083, 5.178, 8.561], [6.45, 5.825, 8.093], [5.37, 0.556, 8.122], [7.381, 2.079, 19.245], [5.937, 4.124, 16.583], [7.568, 4.949, 21.525], [8.211, 8.71, 17.092], [5.604, 3.166, 15.019], [5.813, 6.369, 19.718], [7.569, 8.73, 22.904], [0.573, 7.483, 21.323], [4.068, 4.954, 21.535], [5.819, 6.065, 21.808], [4.066, 8.732, 22.91], [4.396, 0.893, 17.531], [5.819, 0.821, 21.817], [0.568, 4.953, 21.534], [9.318, 2.184, 23.297], [5.724, 3.377, 19.118], [2.317, 2.188, 23.304], [4.068, 3.484, 22.928], [5.818, 2.186, 23.294], [0.425, 5.896, 15.283], [7.589, 7.658, 19.122], [0.623, 6.389, 17.521], [2.318, 9.881, 23.341], [2.318, 4.633, 23.348], [5.549, 1.492, 12.102], [6.597, 7.069, 15.416], [9.315, 4.629, 23.346], [0.571, 10.207, 21.524], [4.061, 2.235, 21.341], [7.448, 0.66, 17.772], [2.317, 7.438, 23.288], [9.414, 1.106, 19.554], [7.567, 2.231, 21.339], [3.783, 2.411, 15.076], [9.395, 7.229, 14.983], [8.518, 3.418, 18.486], [5.836, 9.61, 15.733], [9.321, 5.092, 18.031], [2.856, 9.757, 15.051], [4.056, 7.483, 21.324], [2.147, 2.392, 16.107], [0.57, 8.731, 22.909], [5.82, 9.877, 23.336], [2.318, 0.827, 21.822], [7.568, 10.204, 21.518], [5.763, 0.876, 19.773], [1.144, 1.582, 14.58], [4.066, 10.208, 21.525], [0.617, 7.818, 19.188], [0.568, 3.484, 22.929], [4.14, 1.967, 19.158], [9.319, 7.434, 23.276], [0.666, 2.192, 19.198], [9.318, 6.064, 21.808], [2.318, 6.071, 21.813], [4.045, 7.582, 19.07], [2.389, 8.668, 19.331], [5.821, 4.63, 23.347], [0.548, 4.122, 18.835], [1.888, 7.227, 15.209], [5.816, 7.436, 23.275], [0.57, 2.236, 21.342], [7.568, 3.482, 22.925], [4.448, 3.569, 11.935], [9.374, 6.407, 19.656], [9.317, 9.874, 23.334], [3.698, 8.298, 17.045], [9.444, 10.357, 17.728], [9.32, 0.821, 21.818], [9.323, 8.94, 19.273], [7.566, 7.477, 21.321], [2.202, 5.064, 17.983], [5.835, 5.039, 18.202], [7.485, 6.041, 17.924], [2.251, 6.198, 19.666], [5.524, 6.286, 11.755], [5.83, 8.734, 18.713], [0.389, 9.782, 13.041], [5.798, 4.781, 13.916], [1.982, 8.658, 16.37], [1.894, 10.654, 13.757], [2.311, 1.185, 19.74], [7.972, 8.729, 15.08], [7.5, 2.558, 14.743], [4.521, 8.26, 14.971], [9.17, 1.632, 14.135], [7.637, 5.592, 14.385], [2.792, 3.107, 18.049], [-0.063, 4.84, 13.599], [9.143, 10.689, 15.548], [0.573, 9.105, 17.396], [4.097, 5.801, 17.895], [5.794, 10.221, 17.572], [9.341, 4.847, 16.082]]}, "run_times": ["melt and quench of 2 cells with the learned potential PET-MAD, 64 runs (166 atoms): 2,006 to 6,921 s each on 4 vCPUs (AMD EPYC, Intel Xeon).", "r²SCAN relaxation, 128 runs (166 atoms): 451 to 1,874 s each on 16 vCPUs (AMD EPYC, Intel Xeon).", "HSE06 single point, 4 runs (166 atoms): 658 to 1,834 s each on 16 vCPUs (AMD EPYC, Intel Xeon)."]}